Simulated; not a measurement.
{"material": "GaN with B on 2.08% of the cation sites, stress-free", "wanted": "its permittivity, stiffness and piezoelectric constants", "series": ["Wurtzites with 1 B on cation sites, in a cell of 48 formula units, stress-free: the host changes", "GaN with n B on cation sites, in a cell of 48 formula units, stress-free: the number n changes"], "method": "Plane-wave PAW DFT in our DFT code, at 0 K, in a neutral periodic cell of 48 formula units, Ga47BN48, with a smooth cutoff centred at 570 eV (510 in HSE06). Structures were searched with the learned potential PET-MAD, and relaxed on the forces of r²SCAN+rVV10. The cations are in one fixed quasi-random arrangement. The cell's a and c are relaxed, and it keeps its hexagonal shape. Values in r²SCAN, PBEsol, LDA and HSE06 are each relaxed again in that functional, on its own lattice. Gaps are between the last filled and the first empty level on four k-points that include Γ, after a search for lower electronic states. Optical permittivities and Born charges are by perturbation theory, on k-points that our DFT code refines. The ions' harmonic response, the stiffness and the Berry phases are by finite differences on a shifted 2×2×2 k-mesh, and in HSE06 on those four points.", "definitions": "Permittivities are relative and at fixed strain, stiffnesses are at fixed field, and piezoelectric constants are the proper ones. All are those of one domain, with no part from moving walls, hopping defects or a change of phase. Axis 3 is c, from a cation to the anion that it bonds along c, and the tensors are averaged about it. d33f = e33/C33 and e31f = e31 − e33·C13/C33 are a clamped film's, kt² = e33²/(e33² + ε₀·ε33·C33), and the sound speed is the longitudinal one at open circuit. The effective polar frequency is that at which one vibration with all the Born charges' strength would give the ions' part of the permittivity. The shifts are means along axis 3, for a field or a strain along it, and linearity is tested only there. Coordinations are Hoppe's effective ones.", "known_errors": ["Mean errors of r²SCAN+rVV10 against measurements at room temperature, with marks that were set beforehand: undoped wurtzites' stiffness, 5% on 15 values (mark 10%); undoped wurtzites' piezoelectric constants, 17% on 6 values (mark 20%); undoped wurtzites' static permittivity, 8% on 5 values (mark 15%); d33 in wurtzite alloys other than AlScN, 57% on 4 values (mark 30%), which misses; their gain in d33, 37% on 6 changes with doping (mark 50%); wurtzites' optical permittivity, 12% on 11 values (mark 10%) and 37% on 5 changes with doping (mark 50%), which misses.", "For GaN alone, the sizes were off by these amounts: static permittivity +0 to +1% (2 values); stiffness −2 to +5% (5 values); optical permittivity +1% (1 value).", "Most alloys' measured values are films' or resonators', and laboratories differ by up to about half, so that error may not all be the method's. Strained films, GaN's piezoelectric constants and hosts other than AlN, GaN and ZnO weren't checked against measurements.", "Against denser k-meshes, in three alloys, the semilocal permittivities, stiffnesses and e33 moved by 0.2% at most, and the shears' e by under 2%.", "In 8 polar cells VASP, along our DFT code's patterns of shifts, differed on average by 12.6% in the ions' part of ε33, 1.2% in e33 and 0.3% in C33.", "In 12 nitride alloys, the standard deviation between two or three quasi-random arrangements was 0 to 8% in e33, 1 to 12% in d33f and 0 to 5% in ε33."], "phases": {"wurtzite": {"static_permittivity_33": {"r²SCAN+rVV10": 10.59, "r²SCAN": 10.68, "PBEsol": 11.22, "LDA": 10.73, "HSE06": 10.32}, "static_permittivity_11": {"r²SCAN+rVV10": 9.62, "r²SCAN": 9.68, "PBEsol": 10.16, "LDA": 9.76, "HSE06": 9.33}, "optical_permittivity_33": {"r²SCAN+rVV10": 5.54, "r²SCAN": 5.54, "PBEsol": 6.02, "LDA": 5.82, "HSE06": 5.23}, "optical_permittivity_11": {"r²SCAN+rVV10": 5.38, "r²SCAN": 5.37, "PBEsol": 5.84, "LDA": 5.64, "HSE06": 5.09}, "e33_C_per_m2": {"r²SCAN+rVV10": 0.76, "r²SCAN": 0.7, "PBEsol": 0.73, "LDA": 0.79, "HSE06": 0.75}, "e31_C_per_m2": {"r²SCAN+rVV10": -0.43, "r²SCAN": -0.4, "PBEsol": -0.42, "LDA": -0.46, "HSE06": -0.41}, "e15_C_per_m2": {"r²SCAN+rVV10": -0.3, "r²SCAN": -0.27, "PBEsol": -0.28, "LDA": -0.31, "HSE06": -0.28}, "d33_pm_per_V": {"r²SCAN+rVV10": 2.5, "r²SCAN": 2.3, "PBEsol": 2.6, "LDA": 2.6, "HSE06": 2.5}, "d31_pm_per_V": {"r²SCAN+rVV10": -1.3, "r²SCAN": -1.2, "PBEsol": -1.4, "LDA": -1.4, "HSE06": -1.3}, "d15_pm_per_V": {"r²SCAN+rVV10": -3.0, "r²SCAN": -2.7, "PBEsol": -3.0, "LDA": -3.2, "HSE06": -2.8}, "d33f_pm_per_V": {"r²SCAN+rVV10": 1.87, "r²SCAN": 1.73, "PBEsol": 1.89, "LDA": 1.92, "HSE06": 1.85}, "e31f_C_per_m2": {"r²SCAN+rVV10": -0.62, "r²SCAN": -0.56, "PBEsol": -0.6, "LDA": -0.65, "HSE06": -0.59}, "thickness_coupling_kt2_percent": {"r²SCAN+rVV10": 1.5, "r²SCAN": 1.3, "PBEsol": 1.4, "LDA": 1.6, "HSE06": 1.5}, "C33_GPa": {"r²SCAN+rVV10": 409, "r²SCAN": 404, "PBEsol": 387, "LDA": 414, "HSE06": 406}, "C11_GPa": {"r²SCAN+rVV10": 369, "r²SCAN": 366, "PBEsol": 348, "LDA": 371, "HSE06": 372}, "C12_GPa": {"r²SCAN+rVV10": 137, "r²SCAN": 133, "PBEsol": 129, "LDA": 139, "HSE06": 135}, "C13_GPa": {"r²SCAN+rVV10": 99, "r²SCAN": 96, "PBEsol": 94, "LDA": 101, "HSE06": 98}, "C44_GPa": {"r²SCAN+rVV10": 99, "r²SCAN": 99, "PBEsol": 93, "LDA": 98, "HSE06": 102}, "sound_speed_along_c_km_per_s": {"r²SCAN+rVV10": 8.22, "r²SCAN": 8.19, "PBEsol": 8.02, "LDA": 8.19, "HSE06": 8.22}, "gap_eV": {"r²SCAN+rVV10": 2.42, "r²SCAN": 2.41, "PBEsol": 1.94, "LDA": 2.18, "HSE06": 3.28}, "lattice_constants_A": {"r²SCAN+rVV10": [3.164, 5.154], "r²SCAN": [3.171, 5.164], "PBEsol": [3.169, 5.165], "LDA": [3.14, 5.12], "HSE06": [3.172, 5.157]}, "what_explains_them_in_r²SCAN+rVV10": {"c_over_a": 1.629, "mean_u": 0.3767, "least_and_most_buckling_of_a_column_A": [0.61, 0.78], "volume_per_cation_site_A3": 22.34, "density_g_per_cm3": 6.132, "by_element": {"Ga": {"coordination": 4.0, "bond_A": 1.942, "bader_charge_e": 1.67, "born_charge_11_33_e": [2.63, 2.76], "shift_against_N_pm_per_MV_per_cm": 0.23, "shift_against_N_pm_per_percent_of_strain": 0.84}, "B": {"coordination": 4.0, "bond_A": 1.66, "bader_charge_e": 2.2, "born_charge_11_33_e": [2.4, 2.43], "shift_against_N_pm_per_MV_per_cm": 0.2, "shift_against_N_pm_per_percent_of_strain": -0.26}, "N": {"coordination": 3.9, "bond_A": 1.93, "bader_charge_e": -1.68, "born_charge_11_33_e": [-2.63, -2.76]}}, "effective_polar_frequency_11_33_per_cm": [559, 538], "ions'_part_of_the_permittivity_33": {"linear": 5.05, "between fields of ±1 MV/cm": 5.05}, "with_the_ions_clamped": {"e33_C_per_m2": -0.86, "C33_GPa": 472}, "ions'_part_of_e33_C_per_m2": {"linear": 1.63, "between strains of ±0.5%": 1.63}}}}, "changes": {"from": "GaN, stress-free", "the wurtzite phase's static permittivity along c": {"r²SCAN+rVV10": 0.05, "r²SCAN": 0.05, "PBEsol": 0.03, "LDA": 0.03, "HSE06": 0.04, "methods_agree_on_the_sign": "too close to tell"}, "the wurtzite phase's e33, in C/m²": {"r²SCAN+rVV10": -0.03, "r²SCAN": -0.03, "PBEsol": -0.02, "LDA": -0.02, "HSE06": -0.02, "methods_agree_on_the_sign": "yes"}, "the wurtzite phase's d33 with its plane clamped, in pm/V": {"r²SCAN+rVV10": -0.09, "r²SCAN": -0.09, "PBEsol": -0.07, "LDA": -0.06, "HSE06": -0.07, "methods_agree_on_the_sign": "yes"}, "the wurtzite phase's thickness coupling kt², in %": {"r²SCAN+rVV10": -0.1, "r²SCAN": -0.1, "PBEsol": -0.1, "LDA": -0.1, "HSE06": -0.1, "methods_agree_on_the_sign": "too close to tell"}, "the wurtzite phase's C33, in GPa": {"r²SCAN+rVV10": 5, "r²SCAN": 5, "PBEsol": 5, "LDA": 5, "HSE06": 5, "methods_agree_on_the_sign": "yes"}}, "r²SCAN+rVV10_structure_of_the_wurtzite_phase": {"cell_A": [[9.492, 0.0, 0.0], [0.0, 10.96, 0.0], [0.0, 0.0, 10.308]], "fractional_positions": {"Ga": "0.0015 0.9992 0.9999; 0.1684 0.2485 0.9998; 0.0000 0.1665 0.2497; 0.1675 0.4154 0.2504; 0.0052 0.0010 0.5000; 0.1692 0.2431 0.5003; 0.9998 0.1666 0.7506; 0.1669 0.4157 0.7502; 0.0006 0.5001 0.0006; 0.1671 0.7520 0.9998; 0.0011 0.6676 0.2504; 0.1713 0.9192 0.2553; 0.0026 0.5005 0.5000; 0.1719 0.7553 0.5003; 0.0008 0.6672 0.7501; 0.1698 0.9185 0.7427; 0.3333 0.9999 0.9979; 0.4983 0.2485 0.9998; 0.3333 0.1615 0.2552; 0.4992 0.4154 0.2504; 0.4974 0.2431 0.5003; 0.3333 0.1631 0.7430; 0.4998 0.4157 0.7502; 0.3333 0.4999 0.0002; 0.4996 0.7520 0.9998; 0.3333 0.6669 0.2497; 0.4954 0.9192 0.2553; 0.3333 0.4989 0.5005; 0.4948 0.7553 0.5003; 0.3333 0.6665 0.7507; 0.4968 0.9185 0.7428; 0.6651 0.9992 0.9999; 0.8333 0.2503 0.0002; 0.6666 0.1665 0.2497; 0.8333 0.4174 0.2506; 0.6615 0.0010 0.5000; 0.8333 0.2509 0.5003; 0.6669 0.1666 0.7506; 0.8333 0.4175 0.7499; 0.6661 0.5001 0.0006; 0.8333 0.7498 0.0003; 0.6656 0.6676 0.2504; 0.8333 0.9165 0.2503; 0.6641 0.5005 0.5000; 0.8333 0.7503 0.5005; 0.6659 0.6672 0.7501; 0.8333 0.9167 0.7500", "B": "0.3333 0.0004 0.5004", "N": "0.0019 0.9988 0.1900; 0.1690 0.2481 0.1897; 0.9992 0.1668 0.4378; 0.1686 0.4120 0.4390; 0.9997 0.0002 0.6879; 0.1664 0.2493 0.6881; 0.0001 0.1664 0.9393; 0.1668 0.4158 0.9389; 0.0009 0.5002 0.1894; 0.1672 0.7527 0.1896; 0.0035 0.6699 0.4392; 0.1899 0.9288 0.4469; 0.0007 0.5003 0.6885; 0.1674 0.7502 0.6881; 0.0008 0.6671 0.9389; 0.1680 0.9176 0.9329; 0.3333 0.9998 0.1844; 0.4976 0.2481 0.1897; 0.3333 0.1423 0.4469; 0.4981 0.4120 0.4390; 0.3333 0.0000 0.6616; 0.5003 0.2493 0.6881; 0.3333 0.1649 0.9330; 0.4998 0.4158 0.9389; 0.3333 0.5001 0.1886; 0.4995 0.7527 0.1896; 0.3333 0.6656 0.4379; 0.4767 0.9288 0.4469; 0.3333 0.4998 0.6890; 0.4992 0.7502 0.6881; 0.3333 0.6669 0.9393; 0.4987 0.9176 0.9329; 0.6647 0.9988 0.1900; 0.8333 0.2504 0.1886; 0.6674 0.1668 0.4378; 0.8333 0.4189 0.4391; 0.6669 0.0002 0.6879; 0.8333 0.2504 0.6889; 0.6665 0.1664 0.9393; 0.8333 0.4173 0.9387; 0.6657 0.5002 0.1894; 0.8333 0.7496 0.1888; 0.6632 0.6699 0.4392; 0.8333 0.9175 0.4392; 0.6659 0.5003 0.6885; 0.8333 0.7499 0.6889; 0.6659 0.6671 0.9389; 0.8333 0.9169 0.9391"}}, "run_times": ["one phase's search with PET-MAD, and its r²SCAN+rVV10 relaxations in our DFT code (96 atoms): 131 s on 4 vCPUs (AMD EPYC).", "one phase's search with PET-MAD, and its r²SCAN+rVV10 relaxations in our DFT code (96 atoms): 147 s on 8 vCPUs (AMD EPYC).", "r²SCAN+rVV10 relaxations and responses to fields and strains, for 1 phase, in our DFT code (96 atoms): 102 s on one H200.", "the phases relaxed again in r²SCAN, in our DFT code, with steps from PET-MAD (96 atoms): 65 s on 4 vCPUs (AMD EPYC).", "r²SCAN relaxations and responses to fields and strains, for 1 phase, in our DFT code (96 atoms): 80 s on one H200.", "the phases relaxed again in PBEsol, in our DFT code, with steps from PET-MAD (96 atoms): 59 s on 4 vCPUs (AMD EPYC).", "PBEsol relaxations and responses to fields and strains, for 1 phase, in our DFT code (96 atoms): 68 s on one H200.", "the phases relaxed again in LDA, in our DFT code, with steps from PET-MAD (96 atoms): 49 s on 4 vCPUs (AMD EPYC).", "LDA relaxations and responses to fields and strains, for 1 phase, in our DFT code (96 atoms): 58 s on one H200.", "HSE06 relaxations and responses to fields and strains, for 1 phase, in our DFT code (96 atoms): 190 s on one H200."]}